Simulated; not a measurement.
{"material": "P-3m1 PtSe₂(0001) on Pm-3m YZn(111)", "family": "joints between two conductors", "design": {"substrate": "YZn", "film": "PtSe2", "fit": 1}, "method": "One abrupt interface between two stoichiometric slabs in vacuum, at 0 K, with the film strained to the substrate. Indices are on the axes of each space group's standard setting. Each crystal was relaxed beforehand in r²SCAN+rVV10 in VASP. The learned potential PET-MAD ranked its faces and endings, and with D3 chose the arrangement, and but for magnetic metals and some other magnets set the film's thinning and inner displacements and each slab's far face, which DFT holds as they are. r²SCAN+rVV10 in our DFT code (PAW, 480 eV, dipole correction) relaxed up to 6 Å on each side of the interface, and the same atoms of each slab alone, for up to three pairs of endings. The values are those of the pair with the highest work of separation less the cost of its two cuts, which is the potential's less what the bare slabs gain in DFT.", "check_against_measurements": {"summary": "The works were compared with published values for 30 pairs. The 6 pairs of solid elements, whose values rest on estimated surface energies, were 0.27 J/m² off (root mean square), but the 24 of a metal on a carbide, nitride or boride, mostly measured as liquid drops and then raised by 28% (the median by which the solid metals' calculated surface energies exceed their liquids' measured surface tensions), were 1.3 J/m² too high on average, and their differences hardly beat predicting none (1.15 against 1.26 J/m²). The work functions of 41 faces, nearly all of elements, were 0.31 eV off, and 0.11 eV too low on average. Works between other compounds, and the distance, are unchecked. About a fifth of the library was added after this comparison: most of its magnets, ordered alloys and semimetals, every crystal of over 24 atoms, and those with Pr, Nd or a noble gas.", "properties": {"work of separation": {"bar": "missed, with an error in a change of 1.18 J/m², against a bar of 0.45 and 1.44 for predicting no change", "least_change_taken_as_resolved": "1.45 J/m²"}, "contact potential": {"bar": "missed, with an error in a change of 0.41 eV, against a bar of 0.30 and 0.82 for predicting no change", "least_change_taken_as_resolved": "0.45 eV"}}}, "warnings": ["Nothing tests how far the two crystals would react in time, or whether this interface could be grown. Other faces, endings or oxygen contents can give very different values."], "caution": "Some of these results are doubtful; see the notes after them.", "substrate": {"formula": "YZn", "space_group": "Pm-3m", "lattice_lengths_A": [3.553, 3.553, 3.553], "face": "(111)", "cells_in_the_ending": 1, "outer_planes_before_relaxing": "Y, Zn at 1.0 Å, Y at 2.1 Å", "on_the_relaxed_bare_face": "each element's outermost atom lies at a depth of 0.0 Å for Y and 0.9 Å for Zn", "bare_work_function_eV": 2.57}, "film": {"formula": "PtSe2", "space_group": "P-3m1", "lattice_lengths_A": [3.73, 3.73, 5.346], "face": "(0001)", "cells_in_the_ending": 1, "outer_planes_before_relaxing": "Se, Pt at 1.3 Å, Se at 2.6 Å", "on_the_relaxed_bare_face": "each element's outermost atom lies at a depth of 0.0 Å for Se and 1.3 Å for Pt", "note": "The lattice lengths are the unstrained crystal's, and the bare levels the strained film's.", "bare_work_function_eV": 4.98}, "fit": "7 cells of PtSe₂(0001) on 4 of YZn(111), with [41-50] along [10-1], in 87.5 Å² and 111 atoms; the film is strained by +1.8% and +1.8% in the plane and −2.7% along its normal", "values": {"work_of_separation_J_per_m2": 3.83, "shortest_distance_across_A": 2.45, "contact_potential_eV": 2.41}, "standard_errors": {"contact_potential_eV": 0.11}, "definitions": {"work_of_separation_J_per_m2": "The energy to part the interface into two relaxed slabs, with the film still strained.", "shortest_distance_across_A": "The shortest distance between an atom of the substrate and one of the film.", "contact_potential_eV": "The film's work function less the substrate's, on the bare faces that join.", "standard_errors": "Rough allowances for tied endings, a field in a slab, charge in r²SCAN's bands or a semimetal's gap on the k-mesh. They aren't statistical, and leave out the method's own error."}, "search": ["the learned potential PET-MAD, with D3's dispersion, relaxed 32 placings of 2 pairs of endings, and has a work of separation of 2.69 J/m² for this one", "YZn ends, before relaxing and in one cell of its face, in Y, Zn at 1.0 Å, Y at 2.1 Å", "PtSe₂ ends, before relaxing and in one cell of its face, in Se, Pt at 1.3 Å, Se at 2.6 Å"], "other_endings": ["in the same DFT with YZn ending in Zn, Y at 1.0 Å, Zn at 2.1 Å, which ranks 2.26 J/m² behind: contact potential +1.19 eV and work of separation 1.56 J/m², with a bare work function of 3.79 eV for YZn and Se–Zn nearest across (its joined cell's furthest atom, of Y, moved 0.81 Å)"], "bonding": "shortest distance across 2.45 Å (Se–Zn, the film's atom first); contacts within 1.17 times their covalent radii and 0.7 Å of both atoms' shortest: Se–Zn 8.0 per nm² at 2.45–2.65 Å, Se–Y 33.2 per nm² at 2.77–3.35 Å, Pt–Y 11.4 per nm² at 2.77–3.50 Å", "structure": {"cell_A": [[10.049, 0.0, 0.0], [-5.025, 8.703, 0.0], [0.0, 0.0, 40.32]], "symbols": "Zn Y Zn Y Zn Y Zn Y Zn Y Zn Y Zn Y Zn Y Zn Y Zn Y Zn Y Zn Y Zn Y Zn Y Zn Y Zn Y Zn Y Zn Y Zn Y Zn Y Zn Y Zn Y Zn Y Zn Y Se Pt Se Se Pt Se Se Pt Se Se Pt Se Se Pt Se Se Pt Se Se Pt Se Se Pt Se Se Pt Se Se Pt Se Se Pt Se Se Pt Se Se Pt Se Se Pt Se Se Pt Se Se Pt Se Se Pt Se Se Pt Se Se Pt Se Se Pt Se Se Pt Se", "substrate_atoms": 48, "positions_from_the_learned_potential_A": [[0.0, 2.9, 7.32], [2.51, 1.45, 7.97], [5.02, 8.7, 8.89], [-0.0, 2.9, 10.06], [2.51, 1.45, 11.05], [0.0, 0.0, 12.08], [-0.02, 2.92, 13.07], [2.52, 1.45, 14.0], [-4.99, 8.67, 15.42], [-0.07, 2.88, 16.03], [2.49, 1.54, 16.72], [0.44, 0.43, 19.0], [-2.51, 7.25, 7.32], [0.0, 5.8, 7.97], [7.54, 4.35, 8.89], [-2.51, 7.25, 10.06], [0.0, 5.8, 11.05], [-2.51, 4.35, 12.08], [-2.52, 7.24, 13.12], [0.02, 5.82, 14.07], [-2.49, 4.37, 15.13], [-2.48, 7.19, 16.17], [0.06, 5.66, 16.96], [-2.02, 4.29, 18.97], [5.02, 2.9, 7.32], [7.54, 1.45, 7.97], [-0.0, 8.7, 8.89], [5.02, 2.9, 10.06], [7.54, 1.45, 11.05], [5.02, 0.0, 12.08], [5.04, 2.92, 13.14], [7.53, 1.42, 14.1], [4.92, 0.09, 15.47], [5.17, 2.95, 16.26], [7.69, 1.46, 17.13], [0.03, 8.45, 18.84], [2.51, 7.25, 7.32], [5.03, 5.8, 7.97], [2.51, 4.35, 8.89], [2.51, 7.25, 10.06], [5.03, 5.8, 11.05], [2.51, 4.35, 12.08], [2.51, 7.26, 13.04], [5.0, 5.82, 14.07], [2.57, 4.3, 15.39], [2.41, 7.31, 16.06], [4.85, 6.08, 16.92], [2.49, 4.36, 18.51], [7.97, 3.19, 33.0], [-0.65, 4.85, 31.74], [0.07, 2.78, 30.48], [7.96, 3.19, 27.82], [-0.65, 4.85, 26.56], [0.07, 2.78, 25.29], [7.6, 3.64, 22.89], [-0.82, 4.87, 21.61], [-0.2, 2.7, 20.5], [4.38, 1.95, 33.0], [5.81, 3.61, 31.74], [6.53, 1.53, 30.48], [4.37, 1.95, 27.82], [5.81, 3.61, 26.56], [6.53, 1.53, 25.29], [4.13, 1.97, 22.53], [6.02, 3.79, 21.04], [6.7, 1.52, 20.29], [2.22, 8.17, 33.0], [8.69, 1.12, 31.74], [4.38, 7.75, 30.48], [2.22, 8.16, 27.82], [8.68, 1.12, 26.56], [4.37, 7.75, 25.29], [2.38, 7.82, 22.68], [8.64, 0.93, 21.69], [3.25, 7.38, 18.74], [0.79, 0.71, 33.0], [2.23, 2.36, 31.74], [2.94, 0.29, 30.48], [0.78, 0.7, 27.82], [2.22, 2.36, 26.56], [2.94, 0.29, 25.29], [0.63, 0.56, 22.93], [2.0, 2.03, 21.41], [-2.55, 7.07, 18.98], [-1.36, 6.92, 33.0], [0.07, 8.58, 31.74], [0.79, 6.51, 30.48], [-1.37, 6.92, 27.82], [0.07, 8.58, 26.56], [0.79, 6.51, 25.29], [-1.3, 7.03, 22.65], [0.27, 8.68, 21.81], [0.51, 5.89, 19.8], [1.51, 4.44, 33.0], [2.94, 6.09, 31.74], [3.66, 4.02, 30.48], [1.5, 4.43, 27.82], [2.94, 6.09, 26.56], [3.66, 4.02, 25.29], [2.16, 4.29, 22.47], [2.85, 5.95, 20.84], [3.12, 1.75, 19.06], [5.1, 5.68, 33.0], [-3.52, 7.34, 31.74], [-2.8, 5.26, 30.48], [5.09, 5.68, 27.82], [-3.52, 7.34, 26.56], [-2.8, 5.26, 25.29], [5.13, 5.91, 21.85], [-3.45, 7.88, 21.25], [5.28, 4.31, 18.67]], "relaxed_positions_A": [[0.0, 2.9, 7.32], [2.51, 1.45, 7.97], [5.02, 8.7, 8.89], [-0.0, 2.9, 10.06], [2.51, 1.45, 11.05], [0.0, 0.0, 12.08], [0.01, 2.88, 13.14], [2.58, 1.43, 13.98], [-4.78, 8.6, 15.14], [0.07, 2.81, 16.22], [2.64, 1.29, 16.69], [0.47, 0.88, 19.8], [-2.51, 7.25, 7.32], [0.0, 5.8, 7.97], [7.54, 4.35, 8.89], [-2.51, 7.25, 10.06], [0.0, 5.8, 11.05], [-2.51, 4.35, 12.08], [-2.47, 7.2, 13.0], [0.04, 5.71, 14.1], [-2.54, 4.14, 15.27], [-2.13, 7.14, 16.02], [0.06, 5.58, 17.21], [-3.94, 5.31, 20.46], [5.02, 2.9, 7.32], [7.54, 1.45, 7.97], [-0.0, 8.7, 8.89], [5.02, 2.9, 10.06], [7.54, 1.45, 11.05], [5.02, 0.0, 12.08], [5.07, 2.89, 13.33], [7.55, 1.39, 14.09], [5.09, 0.51, 15.62], [4.53, 3.53, 16.95], [7.03, 1.98, 16.81], [-0.03, 8.82, 18.92], [2.51, 7.25, 7.32], [5.03, 5.8, 7.97], [2.51, 4.35, 8.89], [2.51, 7.25, 10.06], [5.03, 5.8, 11.05], [2.51, 4.35, 12.08], [2.58, 7.19, 13.16], [5.08, 5.76, 14.1], [2.48, 4.27, 15.01], [2.47, 7.05, 16.33], [5.4, 6.42, 16.97], [2.11, 4.24, 20.48], [9.01, 3.29, 33.74], [0.39, 4.95, 32.47], [1.11, 2.88, 31.22], [9.0, 3.29, 28.56], [0.39, 4.95, 27.29], [1.11, 2.88, 26.03], [7.13, 3.72, 22.87], [-1.52, 5.34, 21.83], [-0.19, 3.58, 18.93], [5.42, 2.05, 33.74], [6.85, 3.71, 32.47], [7.57, 1.64, 31.22], [5.41, 2.05, 28.56], [6.85, 3.71, 27.29], [7.57, 1.63, 26.03], [4.37, 1.86, 23.06], [4.78, 4.25, 22.74], [6.3, 2.79, 19.04], [3.26, 8.27, 33.74], [9.72, 1.22, 32.47], [5.42, 7.85, 31.22], [3.26, 8.27, 28.56], [9.72, 1.22, 27.29], [5.41, 7.85, 26.03], [2.32, 8.9, 20.65], [8.24, 2.86, 20.79], [3.93, 9.18, 17.35], [1.83, 0.81, 33.74], [3.26, 2.47, 32.47], [3.98, 0.39, 31.22], [1.82, 0.81, 28.56], [3.26, 2.46, 27.29], [3.98, 0.39, 26.03], [-0.31, 1.79, 22.54], [2.02, 2.25, 22.51], [-2.9, 7.33, 18.68], [-0.32, 7.02, 33.74], [1.11, 8.68, 32.47], [1.83, 6.61, 31.22], [-0.33, 7.02, 28.56], [1.1, 8.68, 27.29], [1.82, 6.61, 26.03], [-1.76, 7.49, 22.91], [0.11, 8.64, 21.83], [0.23, 6.44, 20.53], [2.55, 4.54, 33.74], [3.98, 6.19, 32.47], [4.7, 4.12, 31.22], [2.54, 4.54, 28.56], [3.98, 6.19, 27.29], [4.7, 4.12, 26.03], [2.35, 4.64, 23.31], [2.38, 6.74, 21.86], [2.96, 2.0, 19.01], [6.14, 5.78, 33.74], [-2.48, 7.44, 32.47], [-1.76, 5.36, 31.22], [6.13, 5.78, 28.56], [-2.48, 7.44, 27.29], [-1.76, 5.36, 26.03], [4.63, 6.72, 22.76], [-3.86, 8.52, 22.28], [3.75, 5.74, 18.69]], "largest_force_eV_per_A": 0.062}, "notes_on_the_results": {"warnings": ["PtSe₂ has few states at its Fermi level, which its faces, strain or doping can therefore move, and it's calculated without spin–orbit coupling. On this k-mesh its slab shows a gap of 0.23 eV, within which that level is unsure, and the standard errors allow half of it.", "The joined cell has rearranged, moving an atom of Y in YZn by 2.8 Å and an atom of Se in PtSe₂ by 5.0 Å, and another search could end elsewhere.", "The crystals have begun to react or mix, and the values include that. These atoms have lost at least half of their shortest bonds to their own crystal, and are bonded to the other: 2 Y of YZn (from Zn to Pt), 1 Y of YZn (from Zn to Se), 3 Pt of PtSe₂ (from Se to Y) and 6 Se of PtSe₂ (from Pt to Zn).", "In the joined cell, through much of the slab of YZn, some distances between neighbours have changed by about 0.6 Å beyond any strain, so it may no longer have the structure that is named.", "The calculated cell of PtSe₂ differs in shape from its measured one by over 5%, so the fit and the strains may not be the real crystal's.", "In the joined cell, through much of the slab of PtSe₂, some distances between neighbours have changed by about 0.7 Å beyond any strain, so it may no longer have the structure that is named."]}, "run_times": ["structure search with the learned potential PET-MAD and D3 (111 atoms): 307 s on 16 vCPUs (AMD EPYC).", "r²SCAN+rVV10 relaxation of a slab in our DFT code, 6 runs (48 to 111 atoms): 34 to 694 s each on 16 vCPUs (AMD EPYC, Intel Xeon).", "r²SCAN+rVV10 single point of a slab in our DFT code, 2 runs (111 atoms): 247 to 269 s each on 60 vCPUs (AMD EPYC, Intel Xeon).", "r²SCAN+rVV10 single point of a slab in our DFT code, 3 runs (48 to 63 atoms): 67 to 164 s each on 16 vCPUs (AMD EPYC, Intel Xeon)."]}